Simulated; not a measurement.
{"formula": "LiTiP2O7", "space_group": "P2_1", "property": "band gap", "method": {"name": "HSE06, without phonons or spin–orbit coupling", "program": "dft", "known_error": "In our tests on seven magnetic oxides of Ti or V, HSE06's gap was 0.9 to 2.2 eV wider than the measured one."}, "notes": ["Excitations within a partly filled d shell can absorb light far below this gap.", "Coordinates of k are in the reciprocal axes of the conventional cell.", "The remaining notes are on the crystal's structure and ground state.", "r²SCAN+U can choose the wrong magnetic order, or give one to a crystal that really has none.", "A U can give moments to a compound with one d electron that really has none, as it does the metal SrVO₃, and VO₂, whose ions really pair."], "caution": "The crystal's structure or ground state is in some doubt; see the notes after the results.", "structure": {"cell": {"a": 4.912, "b": 8.226, "c": 7.006, "beta": 108.48}, "sites": [["Li", "2a", 0.1714, 0, 0.1648], ["Ti", "2a", 0.2077, 0.3575, 0.2272], ["P", "2a", 0.2183, 0.068, 0.5818], ["P", "2a", 0.4062, 0.6785, 0.0295], ["O", "2a", 0.039, 0.5259, 0.3524], ["O", "2a", 0.1328, 0.1548, 0.3806], ["O", "2a", 0.1995, 0.8211, 0.9898], ["O", "2a", 0.2493, 0.5166, 0.0093], ["O", "2a", 0.3893, 0.182, 0.0946], ["O", "2a", 0.404, 0.2003, 0.7395], ["O", "2a", 0.4012, 0.9201, 0.5808]], "relaxed_in": "r²SCAN+U (U = 1.4 eV on Ti)", "starting_structure": "a calculated one from the Materials Project"}, "values": {"band_gap_eV": 3.19, "gap_type": "direct", "valence_top_at": "zone-boundary point k = (0, 0, 0.5)", "conduction_bottom_at": "zone-boundary point k = (0, 0, 0.5)", "least_direct_gap_eV": 3.19, "sizes_of_the_largest_moments_within_atomic_spheres_μB": {"Ti": 0.71}}, "ground_state": {"method": "r²SCAN+U", "program": "dft", "energy_above_hull_meV_per_atom": 0, "band_gap_eV": 2.03, "magnetic_order": "ferromagnetic", "kind_of_order_is_decided_in_this_method": false}, "notes_on_the_results": {"notes": ["Both edges belong to the majority spin.", "The conduction bands are as low at a point near k = (0.04, 0, 0.37), to within 0.01 eV.", "The remaining notes are on the crystal's structure and ground state.", "The magnetic order is undecided, since the lowest states are too close to rank with confidence.", "The gap depends on the order: in r²SCAN+U and on the same k-points, another state, with opposed spins and no net moment, has a gap that is 0.12 eV wider."]}, "run_times": {"this_property": ["HSE06 single point with band energies (22 atoms, 36 k-points, bands at 7 k-points, spin-polarised): 87 s on 16 vCPUs (AMD EPYC)."]}}